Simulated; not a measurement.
{"formula": "Sr2Au7Sn", "space_group": "P-4m2", "property": "electric field gradients and quadrupole couplings", "method": {"name": "r²SCAN", "program": "dft", "known_error": "These runs use's own PAW data, which differ from the ground state's."}, "notes": ["The gradients are for atoms at rest. Vzz is the tensor's principal value of largest size. A coupling is the size of eQVzz/h, for the isotope's tabulated quadrupole moment Q (Stone, IAEA, INDC(NDS)-0833, 2021). A site's number counts its element's sites in the structure's order.", "Spin–orbit coupling is left out, which can move the gradients at and beside Au and Sn. In our tests it moved some heavy elements' by next to nothing, and Bi's in Bi₂Se₃ by over half."], "caution": "Some of these results are doubtful; see the notes after them.", "structure": {"cell": {"a": 4.266, "c": 12.723}, "sites": [["Sr", "2g", 0, 0.5, 0.237], ["Au", "1a", 0, 0, 0], ["Au", "1b", 0.5, 0.5, 0], ["Au", "1c", 0.5, 0.5, 0.5], ["Au", "2g", 0, 0.5, 0.6483], ["Au", "2g", 0, 0.5, 0.8575], ["Sn", "1d", 0, 0, 0.5]], "relaxed_in": "r²SCAN", "starting_structure": "a calculated one from the Alexandria database"}, "values": {"sites": {"Sr": {"Vzz_1e21_V_per_m2": 4.12, "asymmetry": 0.19, "isotope": "87Sr", "quadrupole_coupling_size_MHz": 30.4, "highest_NQR_line_MHz": 5.05}, "Au1": {"Vzz_1e21_V_per_m2": 10.9, "asymmetry": 0.0, "Vzz_axis": "along c", "isotope": "197Au", "quadrupole_coupling_size_MHz": 145, "highest_NQR_line_MHz": 72.4}, "Au2": {"Vzz_1e21_V_per_m2": 10.0, "asymmetry": 0.0, "Vzz_axis": "along c", "isotope": "197Au", "quadrupole_coupling_size_MHz": 133, "highest_NQR_line_MHz": 66.4}, "Au3": {"Vzz_1e21_V_per_m2": 0.03}, "Au4": {"Vzz_1e21_V_per_m2": -27.5, "asymmetry": 0.27, "Vzz_axis": "along c (towards a neighbouring Au)", "isotope": "197Au", "quadrupole_coupling_size_MHz": 363, "highest_NQR_line_MHz": 184}, "Au5": {"Vzz_1e21_V_per_m2": -28.0, "asymmetry": 0.01, "Vzz_axis": "along c (towards a neighbouring Au)", "isotope": "197Au", "quadrupole_coupling_size_MHz": 370, "highest_NQR_line_MHz": 185}, "Sn": {"Vzz_1e21_V_per_m2": -14.0, "asymmetry": 0.0}}}, "ground_state": {"method": "r²SCAN", "program": "dft", "energy_above_hull_meV_per_atom": 40, "magnetic_order": "none"}, "notes_on_the_results": {"notes": ["At Au3, a coarser mesh of k-points changes the gradient by 102%.", "By Löwdin's projections in the DFT code, Au1's d orbitals hold 9.77 electrons, and dxy + dx²−y² − (dxz + dyz)/2 − dz² is 0.00, with z along the axis of Vzz; Au4's d orbitals hold 9.70 electrons, and dxy + dx²−y² − (dxz + dyz)/2 − dz² is +0.02, with z along the axis of Vzz; Au5's d orbitals hold 9.72 electrons, and dxy + dx²−y² − (dxz + dyz)/2 − dz² is +0.03, with z along the axis of Vzz. These counts move charge from anions to cations, so they compare only between sites with like neighbours, and to about 0.03 electron. A positive imbalance makes Vzz more positive, but uneven p orbitals, which aren't counted, often outweigh it.", "The gradient at Au1, Au2, Au3, Au4 and Au5 is less sure than the known error says. Those of linear gold(I) were 11 to 38% too small, and those of square-planar gold(III) up to 1.9 mm/s off, most of all where the measured one is near zero.", "At Sr and Sn, a coarser mesh of k-points may change the gradient by up to a quarter, or by 0.04 × 10²¹ V/m² where it is small.", "At Au3 the asymmetry comes out as 0.00, with Vzz along c, and 197Au's coupling and highest NQR line as 0.45 and 0.225 MHz. Only Vzz is given as a value, and it shows only that the gradient is near zero, since in a metal so small a one may be mostly the k-mesh's noise."]}, "run_times": {"this_property": ["r²SCAN single point with electric field gradients (10 atoms, 1,800 k-points): 2.2 min on 4 vCPUs (Intel Xeon).", "r²SCAN single point with electric field gradients on a coarser k-mesh as a check (10 atoms, 864 k-points): 2.2 min on 4 vCPUs (Intel Xeon).", "r²SCAN single point (10 atoms, 384 k-points): 45 s on 4 vCPUs (AMD EPYC).", "Together these used 20 vCPU-minutes."]}}